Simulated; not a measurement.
{"formula": "Sc2Ni2BiSb", "space_group": "Pm", "property": "elastic stiffness", "method": {"name": "r²SCAN, from the stresses under strains of about 1% with the atoms relaxed, at 0 K", "program": "dft", "known_error": "In our tests of r²SCAN on semiconductors and insulators without moments, the bulk modulus was typically 6% from the measured one (167 crystals), and the shear modulus 4%, mostly too high (57). The strained cells have tetrahedra with Blöchl's correction."}, "notes": ["The constants are the independent ones, in Voigt's notation, with x along a and y in the plane of a and b.", "The first three moduli are a polycrystal's, as Hill's means of Reuss's and Voigt's bounds, and they give the sound speeds and the Debye temperature. The hydrostatic bulk modulus is a single crystal's, in the limit of zero pressure. The minimum conductivity is Cahill's estimate of what vibrations alone would carry in the same solid fully disordered, at high temperature, and isn't the crystal's.", "An elastically stable crystal can still have unstable vibrations.", "The values leave out spin–orbit coupling.", "The remaining notes are on the crystal's structure and ground state.", "The ground state's band edges weren't searched for again with spin–orbit coupling, so its gap with that may be too wide. The ground state's two gaps alone don't show whether spin–orbit coupling has inverted the bands.", "Without spin–orbit coupling, the gap in r²SCAN of a compound of Pb, Bi or Po can be far wider than the real one, as it is in PbTe and Bi₂Te₃."], "values": {"bulk_modulus_GPa": 106, "shear_modulus_GPa": 67.3, "young_modulus_GPa": 167, "poisson_ratio": 0.24, "elastically_stable": true, "elastic_constants_GPa": {"C11": 194, "C12": 65.6, "C13": 57.4, "C22": 195, "C23": 57.6, "C33": 202, "C44": 64.2, "C55": 63.9, "C66": 72.4, "C15": -0.2, "C25": 0.0, "C35": 0.0, "C46": 0.0}, "density_g_per_cm3": 7.71, "hydrostatic_bulk_modulus_GPa": 106, "bulk_modulus_bounds_GPa": [106, 106], "shear_modulus_bounds_GPa": [67.2, 67.4], "universal_anisotropy_index": 0.02, "bulk_over_shear_modulus": 1.57, "young_moduli_along_x_y_z_GPa": [164, 164, 177], "linear_compressibilities_along_x_y_z_per_TPa": [3.16, 3.14, 3.15], "longitudinal_sound_speed_km_per_s": 5.04, "transverse_sound_speed_km_per_s": 2.96, "mean_sound_speed_km_per_s": 3.28, "debye_temperature_K": 364, "minimum_lattice_thermal_conductivity_W_per_m_K": 0.85}, "structure": {"cell": {"a": 8.69, "b": 4.342, "c": 13.032, "beta": 109.45}, "sites": [["Sc", "1a", 0, 0, 0], ["Sc", "1a", 0.2483, 0, 0.5042], ["Sc", "1a", 0.4932, 0, 0.9994], ["Sc", "1a", 0.7472, 0, 0.5016], ["Sc", "1b", 0.1249, 0.5, 0.7509], ["Sc", "1b", 0.3727, 0.5, 0.2526], ["Sc", "1b", 0.6172, 0.5, 0.7484], ["Sc", "1b", 0.8733, 0.5, 0.2535], ["Ni", "1a", 0.1901, 0, 0.8777], ["Ni", "1a", 0.4368, 0, 0.3821], ["Ni", "1a", 0.6771, 0, 0.8723], ["Ni", "1a", 0.9378, 0, 0.3815], ["Ni", "1b", 0.0638, 0.5, 0.1235], ["Ni", "1b", 0.3089, 0.5, 0.6267], ["Ni", "1b", 0.5533, 0.5, 0.1243], ["Ni", "1b", 0.8075, 0.5, 0.6213], ["Bi", "1a", 0.1228, 0, 0.2519], ["Bi", "1a", 0.622, 0, 0.2517], ["Bi", "1a", 0.872, 0, 0.7506], ["Bi", "1b", 0.7466, 0.5, 0.0006], ["Sb", "1a", 0.3713, 0, 0.751], ["Sb", "1b", 0.2475, 0.5, 0.0009], ["Sb", "1b", 0.4968, 0.5, 0.5017], ["Sb", "1b", 0.9977, 0.5, 0.502]], "relaxed_in": "r²SCAN", "starting_structure": "a calculated one from the Open Quantum Materials Database"}, "ground_state": {"method": "r²SCAN", "program": "dft", "energy_above_hull_meV_per_atom": 2, "magnetic_order": "none"}, "run_times": {"this_property": ["r²SCAN relaxation in a fixed cell for the elastic constants, 8 runs (24 atoms, 288 k-points): from 63 s (3 steps) to 4.2 min (4 steps) on 16 vCPUs, summing to 19 min."]}}